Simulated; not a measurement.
{"formula": "VRhAs", "space_group": "Pnma", "property": "vacancy", "of": {"defect": "As vacancy", "ends_as": "Rh on As's site beside a vacancy of Rh", "charge": 0}, "method": {"name": "r²SCAN supercell, relaxed in a fixed cell", "program": "dft", "known_error": "In 25 pure metals the vacancy's energy was 0.3 eV from the measured one on average and up to 1.1 eV off, and five vacancies other than O's in compounds with a gap were 0.2 to 1.1 eV too low; no alloy or metallic compound was checked, and of magnetic compounds only two oxides, whose O vacancies were 0.3 and 0.9 eV too high."}, "notes": ["It is in an antiferromagnetic supercell of 72 atoms that repeats every 10.3 Å.", "In the compound the chemical potential of As is at most its element's, and wherever it is lower, the vacancy costs less by as much.", "This functional tends to spread holes that may really be localised, with a distortion and a deep level, and no starting structure was made to localise a single one.", "Only the neutral defect was calculated, though in a crystal with a gap a charged one may cost less.", "The remaining notes are on the crystal's structure and ground state.", "r²SCAN can choose the wrong magnetic order, or give one to a crystal that really has none."], "caution": "Some of these results are doubtful; see the notes after them.", "values": {"formation_energy_with_its_atom_put_in_its_element_eV": 3.37, "the_same_with_no_atom_moved_eV": 4.05, "element_as": "black As (space group Cmce, not its usual form)", "change_of_net_moment_muB": null}, "structure": {"cell": {"a": 6.254, "b": 3.879, "c": 7.267}, "sites": [["V", "4c", 0.0299, 0.25, 0.1787], ["Rh", "4c", 0.1461, 0.25, 0.5633], ["As", "4c", 0.2538, 0.25, 0.8781]], "relaxed_in": "r²SCAN", "starting_structure": "a calculated one from the Materials Project"}, "ground_state": {"method": "r²SCAN", "program": "dft", "energy_above_hull_meV_per_atom": 0, "magnetic_order": "antiferromagnetic"}, "notes_on_the_results": {"notes": ["In the unrelaxed cell, electrons or holes crowd the bands, for which our own rough estimate has taken 0.22 eV off. Without such corrections, relaxing gains 0.82 eV.", "Relaxing moves the nearest atoms: 4 Rh by 0.03 to 1.92 Å inwards; 5 V by between 0.13 Å inwards and 0.04 Å outwards. One Rh atom moves into the empty site and leaves its own, so the defect is an antisite beside a vacancy of Rh. The distances that shorten by 0.4 Å or more, to under 3.6 Å, are 1 Rh–V from 2.91 to 2.39 Å, 1 Rh–V from 2.91 to 2.50 Å, 1 Rh–V from 4.53 to 2.63 Å, 2 Rh–Rh from 4.32 to 2.70 Å, 1 Rh–Rh from 4.14 to 2.70 Å and 1 Rh–Rh from 4.14 to 3.52 Å.", "It has a net moment of 0.15 μB. This cell's electrons don't divide between the spins in whole numbers, as a lone defect's would, so its moment is unsure. The crystal's gap in r²SCAN is 0.12 eV, and the vacancy leaves 2.0 holes in the valence band or near it. Its filled levels lie in the valence band or near it, so any electrons that it frees lie that low, which doesn't rule out a deep donor. Electrons or holes crowd the band of so small a cell, and an estimate of that, 0.09 eV, has been taken off the energy.", "A learned potential (PET-OMat) gave DFT its first guess. It also pushed the atoms around this vacancy to look for other minima, and the lowest that it reached in that way led DFT to the form that counts. Such a search can miss a still lower one. Also relaxed: the same site from its first guess, 0.43 eV higher (its largest move is Rh's 0.18 Å).", "The remaining notes are on the crystal's structure and ground state.", "Calculated moments can open a gap as narrow as this crystal's in one that is really a metal, as r²SCAN's do in TaSe₂, though a real gap may also be wider."]}, "run_times": {"this_property": ["The learned potential PET-OMat, relaxations of a supercell with a vacancy (71 atoms, 1 defect position): 36 s on 16 vCPUs (Intel Xeon).", "r²SCAN relaxation in a fixed cell, 3 runs (12 k-points, spin-polarised): from 3.0 min (72 atoms, 6 steps) to 3.6 min (71 atoms, 5 steps) on 16 vCPUs (AMD EPYC), summing to 9.9 min.", "r²SCAN single point, 5 runs (spin-polarised): from 39 s (12 atoms, 270 k-points) to 5.8 min (71 atoms, 45 k-points) on 16 vCPUs (AMD EPYC), summing to 14 min.", "r²SCAN single point (12 atoms, 72 k-points, spin-polarised): 23 s on 4 vCPUs (AMD EPYC).", "Together these used 6.4 vCPU-hours.", "Its runs, timed or not, include those on the perfect crystal, but not any shared ones behind its element's energy."]}}